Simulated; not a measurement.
{"formula": "C14H10F2N2", "space_group": "P2_1/c", "property": "relaxed structure and formation energy", "method": {"name": "r²SCAN+rVV10", "program": "dft", "known_error": "On molecular and organic crystals with hydrogen in our tests, none with a Hubbard U, it put 14 formation energies 0.1 eV per atom below their measured enthalpies, and made volumes 5% too small, on average. Its competing phases and elements may have used any of our builds. Put on one zero, their energies agreed within 0.13 meV per atom in nine of ten, but about one magnetic run in fifty ended in another state."}, "notes": ["A learned potential took the relaxation's first steps, and DFT finished it. No distortion of lower symmetry was looked for, except any that an order of spins or orbitals brings, so the crystal may be unstable against one.", "The hull is built from a list of measured and predicted phases of these elements, in the same method. Most of those were relaxed by a learned potential and then loosely by DFT, which in a few left the potential's cell as it was.", "The formation energy leaves out zero-point energy, which matters with so much hydrogen.", "The cohesive energy is relative to free atoms, and not to free molecules.", "An organic compound can lie far above the hull and still keep, since its bonds change only over high barriers.", "The groups are judged by their atoms' distances, and leave out bonds to metals.", "A label such as C1 counts that element's sites, in the structure's order.", "The formation energy is relative to graphite, H₂ molecules, N₂ molecules and F₂ molecules.", "Our list of phases has no other structure of this formula, so none was compared.", "In a crystal of molecules, the gap in r²SCAN+rVV10 was typically 35 to 45% narrower than by G₀W₀ in our tests."], "structure": {"cell": {"a": 3.684, "b": 13.521, "c": 10.727, "beta": 90.34}, "sites": [["C", "4e", 0.0641, 0.1695, 0.2648], ["C", "4e", 0.107, 0.2298, 0.7848], ["C", "4e", 0.1842, 0.1061, 0.3573], ["C", "4e", 0.2731, 0.1939, 0.8936], ["C", "4e", 0.3223, 0.0882, 0.9084], ["C", "4e", 0.3457, 0.1382, 0.4671], ["C", "4e", 0.3924, 0.2387, 0.4842], ["H", "4e", 0.0601, 0.64, 0.3193], ["H", "4e", 0.0127, 0.1777, 0.7148], ["H", "4e", 0.2139, 0.0399, 0.8356], ["H", "4e", 0.4342, 0.0851, 0.5364], ["H", "4e", 0.4782, 0.7335, 0.4321], ["N", "4e", 0.4913, 0.0511, 0.0028], ["F", "4e", 0.1408, 0.0074, 0.3406]], "relaxed_in": "r²SCAN+rVV10", "before_relaxation": {"source": "a measured one from the Crystallography Open Database", "space_group": "P2_1/c", "cell": {"a": 3.849, "b": 13.629, "c": 11.083, "beta": 93.17}, "sites": [["C", "4e", 0.0724, 0.1728, 0.2675], ["C", "4e", 0.1188, 0.228, 0.7865], ["C", "4e", 0.1891, 0.11, 0.3572], ["C", "4e", 0.2817, 0.1927, 0.8931], ["C", "4e", 0.332, 0.0872, 0.9093], ["C", "4e", 0.3499, 0.1411, 0.4641], ["C", "4e", 0.3972, 0.2404, 0.4815], ["H", "4e", 0.027, 0.6472, 0.304], ["H", "4e", 0.035, 0.1799, 0.724], ["H", "4e", 0.225, 0.0416, 0.842], ["H", "4e", 0.423, 0.0952, 0.524], ["H", "4e", 0.485, 0.7369, 0.445], ["N", "4e", 0.4915, 0.0516, 0.0023], ["F", "4e", 0.1449, 0.0121, 0.3403]]}}, "values": {"formation_energy_eV_per_atom": -0.098, "energy_above_hull_meV_per_atom": 338, "cohesive_energy_eV_per_atom": 5.19, "band_gap_eV": 2.41, "gap_is_direct": true, "least_direct_gap_eV": 2.41, "density_g_per_cm3": 1.52, "volume_Å3_per_atom": 9.54, "magnetic_order": "none", "covalent_groups_of_non_metals_per_formula_unit": {"C14H10F2N2": 1}, "dimensions_of_bonding": 0, "is_polar": false, "nearest_neighbours_Å": {"C–H": 1.08, "C–N": 1.29, "C–F": 1.36, "C–C": 1.38}, "neighbours": {"C1, C2, C6 and C7": "1 H at 1.08 to 1.09 Å and 2 C at 1.38 to 1.40 Å (C–C–C 117 to 121°)", "C3": "1 F at 1.36 Å and 2 C at 1.38 and 1.39 Å", "C4": "3 C (2 at 1.40 and 1 at 1.45 Å)", "C5": "1 H at 1.09 Å, 1 N at 1.29 Å and 1 C at 1.45 Å (N–C–C 122°)", "H1, H2, H3, H4 and H5": "1 C at 1.08 to 1.09 Å", "N": "1 C at 1.29 Å and 1 N at 1.38 Å (C–N–N 112°)", "F": "1 C at 1.36 Å"}, "lowest_mixture_of_other_formulas": [{"formula": "C", "share_of_atoms": 0.482}, {"formula": "NH4F", "space_group": "P-43m", "share_of_atoms": 0.429, "formation_energy_eV_per_atom": -0.962, "structure_is_from": "our own calculations"}, {"formula": "CH4", "space_group": "I-43m", "share_of_atoms": 0.089, "formation_energy_eV_per_atom": -0.258, "structure_is_from": "the Materials Project"}], "energy_above_that_mixture_meV_per_atom": 338}, "measured": ["Measured at 296 K: a = 3.849 Å, b = 13.629 Å, c = 11.083 Å and β = 93.17° (Acta Crystallographica E, 2007; COD 2215340). The relaxed volume is 8.0% smaller. In the measured cell, the relaxed fractional coordinates put every atom but H within 0.07 Å of its measured place, and every H within 0.23 Å. A measured place of H is often rough, above all where it was found with X-rays, which hardly see H and put it too near the atom that it is bonded to."], "notes_on_the_results": {"notes": ["Its volume ends 8% smaller than in the measured structure from which it began. The calculation leaves out thermal and zero-point expansion.", "The strongest bonds, judged by their lengths, form separate C₁₄H₁₀N₂F₂ groups, and the shortest contact between those is H–H at 2.33 Å. Between atoms other than H it is C–N at 3.27 Å.", "The NH₄F in the mixture lies 11 meV per atom below a measured form, which is in space group P6_3mc (COD 2107259).", "No moments survive from a start with parallel spins.", "The band gap is direct, at Γ."]}, "run_times": {"relaxation_and_ground_state": ["The learned potential PET-MAD, first guess at the structure, which DFT may not use (56 atoms): 23 s on 4 vCPUs (AMD EPYC).", "r²SCAN+rVV10 single point (56 atoms, 20 k-points, spin-polarised): 10 s on 16 vCPUs (AMD EPYC).", "r²SCAN+rVV10 relaxation, 3 runs (56 atoms): from 12 s (20 k-points, 2 steps) to 34 s (20 k-points, 14 steps) on 16 vCPUs (AMD EPYC), summing to 65 s.", "r²SCAN+rVV10 single point with band energies, 2 runs (56 atoms, 20 k-points): 12 s (bands at 40 k-points) and 12 s (bands at 25 k-points) on 16 vCPUs (AMD EPYC).", "Together these used 28 vCPU-minutes."]}}